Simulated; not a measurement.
{"formula": "MnH2CPO6", "space_group": "C2/m", "property": "electronic permittivity and Born charges", "method": {"name": "HSE06 perturbation theory, with the ions held, on the structure from r²SCAN+U (U = 1.7 eV on Mn), in its magnetic order", "program": "dft", "known_error": "In our tests of HSE06 on 15 magnetic insulators, beside four in which it gave no value or didn't finish, the electronic permittivity was typically 6% from the measured one, and no crystal's mean error was much over 10%, except in two compounds of Eu, whose values were 20 and 51% too high, but no tested crystal was molecular or hydrogen-bonded."}, "notes": ["The indices and the reflectance, at normal incidence, hold well below the gap and above the vibrations, and the polarisability is by Clausius and Mossotti's relation. A single permittivity is a mean over directions, and the single index and the reflectance follow from the mean electronic permittivity. The principal indices are listed lowest first, and the birefringence is their spread.", "Tensors have x along a and y in the plane of a and b, and a Born tensor is that of the atom at its site's listed position, with a row for each direction of the field. An element's sites are numbered in the structure's order.", "The structure's stability wasn't tested in HSE06.", "The remaining notes are on the crystal's structure and ground state.", "In our tests on oxides of divalent Mn or Ni, the gap in r²SCAN with a U was mostly too narrow, by up to 1.8 eV.", "r²SCAN+U can choose the wrong magnetic order, or give one to a crystal that really has none."], "structure": {"cell": {"a": 5.999, "b": 15.053, "c": 5.517, "beta": 111.87}, "sites": [["Mn", "4g", 0, 0.1922, 0], ["H", "8j", 0.2213, 0.4049, 0.3228], ["C", "4i", 0.103, 0, 0.9478], ["P", "4h", 0, 0.329, 0.5], ["O", "8j", 0.1114, 0.2758, 0.7503], ["O", "8j", 0.1787, 0.0744, 0.9106], ["O", "8j", 0.2084, 0.39, 0.4926]], "relaxed_in": "r²SCAN+U (U = 1.7 eV on Mn)", "starting_structure": "a measured one from the Crystallography Open Database"}, "values": {"electronic_permittivity": 2.57, "refractive_index": 1.6, "principal_refractive_indices": [1.55, 1.614, 1.648], "birefringence": 0.099, "reflectance_below_the_gap": 0.054, "electronic_polarisability_Å3_per_formula_unit": 9.5, "electronic_permittivity_tensor": [[2.53, 0, -0.1], [0, 2.72, 0], [-0.1, 0, 2.48]], "born_charges_e": [{"site": "Mn", "mean": 2.5, "tensor": [[2.41, 0, 0.13], [0, 2.65, 0], [0.08, 0, 2.43]]}, {"site": "H", "mean": 0.81, "tensor": [[0.91, 0.24, -0.73], [0.37, 0.54, -0.49], [-0.5, -0.22, 0.97]]}, {"site": "C", "mean": 1.63, "tensor": [[1.09, 0, -0.23], [0, 3.24, 0], [-0.2, 0, 0.57]]}, {"site": "P", "mean": 3.48, "tensor": [[3.4, 0, 0.23], [0, 3.29, 0], [0, 0, 3.76]]}, {"site": "O1", "mean": -1.71, "tensor": [[-1.45, -0.14, -0.17], [-0.16, -1.5, 0.62], [-0.15, 0.59, -2.17]]}, {"site": "O2", "mean": -1.48, "tensor": [[-1.21, -0.23, 0.41], [-0.67, -2.34, 0.33], [0.39, 0.12, -0.88]]}, {"site": "O3", "mean": -1.43, "tensor": [[-1.71, -0.62, 0.42], [-0.65, -1.29, 0.31], [0.32, 0.23, -1.29]]}]}, "ground_state": {"method": "r²SCAN+U", "program": "dft", "energy_above_hull_meV_per_atom": 25, "magnetic_order": "antiferromagnetic"}, "run_times": {"this_property": ["HSE06 single point (44 atoms, 6 k-points, spin-polarised): 27 s on 16 vCPUs (Intel Xeon).", "HSE06 DFPT permittivity and Born charges with their ground state (44 atoms, 6 k-points, spin-polarised): 11 min on 32 vCPUs (Intel Xeon).", "Together these used 6.1 vCPU-hours."]}}